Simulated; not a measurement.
{"material": "amorphous P₀.₆Mg₀.₄O₁.₆₃N₀.₁₈ on 4H-SiC", "family": "amorphous insulators on GaN and silicon carbide", "design": {"channel": "4H-SiC", "host": "P", "guest": "Mg", "share": 0.4, "nitrogen": 0.1}, "what": "one cell of amorphous P₀.₆Mg₀.₄O₁.₆₃N₀.₁₈", "formula": "Mg17N7O69P25", "method": "Quenched from the melt with the learned potential PET-MAD, which also gave the vibrations, and relaxed with its cell in r²SCAN (our DFT code). The gap with vibrations is from one snapshot, so its difference from the gap at rest is noisy. A gap is at Γ. It passes over one filled level for every 20 anions, and up to as many empty ones that are spread over fewer than ten atoms. The optical permittivity is from r²SCAN in VASP.", "check_against_measurements": {"summary": "Barriers for holes were compared with 18 photoemission values from three groups, mostly of simple oxides on GaN. A change of insulator within one group's values was 0.63 eV off, against 1.03 eV for predicting no change, but among the metal oxides alone it was hardly better than predicting no change. Barriers for electrons failed the same check (1.6 eV off, no better than no change), and oxynitrides, the interface's own dipole and the other properties are unchecked.", "properties": {"barrier for holes": {"bar": "missed, with an error in a change of 0.63 eV, where 0.5 was allowed and predicting no change gives 1.03", "least_change_taken_as_resolved": "0.65 eV"}}, "failed": {"barrier for electrons": "an error in a change of 1.63 eV, against a bar of 0.50 and 1.60 for predicting no change"}}, "known_limit": "Against 12 measured cases on GaN and SiC, ten of this method's conduction edges were within about 0.8 eV, as often high as low. MgO's was about 3 eV too low, and that of an oxide of Al and Ti 1.5 eV too high. So a change in the barrier for electrons between insulators was no better than predicting none.", "caveats": ["By our own rule, a cell is partly crystallised if its cations' strongest Bragg peak is over half a perfect crystal's. Glassy ones have 0.15 to 0.4 of it, and some lie between.", "The hybrid's gaps of these glasses can miss those of real films by about 2 eV either way. Silica's is 9.9 eV against a measured 8.9 (Afanas'ev and Stesmans, 2000), and MgO's barriers on GaN are 2.3 eV for holes and 0.1 for electrons, against a measured 1.2 and 2.8 (Supardan and colleagues, 2019)."], "quench_ps": 14.7, "partly_crystallised": false, "density_g_cm3": 2.341, "optical_permittivity_zz": 2.233, "gap_ev": {"r2scan": 5.624, "hse06": 6.745, "dielectric_dependent_pbe0": 9.617, "dielectric_dependent_pbe0_with_vibrations": 9.087}, "cations": {"Mg": {"anions_around": 4.882, "median_bond_angstrom": 2.019}, "P": {"anions_around": 3.96, "median_bond_angstrom": 1.539}}, "largest_force_left_ev_angstrom": 0.039, "structure_from_learned_potential": {"lattice_angstrom": [[12.036, 0.0, 0.0], [0.0, 12.036, 0.0], [0.0, 0.0, 12.036]], "sites_fractional": [["O", 0.2524, 0.7734, 0.387], ["Mg", 0.0373, 0.1379, 0.1403], ["O", 0.3236, 0.1901, 0.3168], ["O", 0.0919, 0.1396, 0.9709], ["Mg", 0.516, 0.5586, 0.0435], ["O", 0.9332, 0.7869, 0.1178], ["Mg", 0.2369, 0.9083, 0.473], ["O", 0.7128, 0.9125, 0.4115], ["O", 0.5845, 0.103, 0.9754], ["Mg", 0.738, 0.1456, 0.0047], ["O", 0.5843, 0.5921, 0.4677], ["O", 0.324, 0.7982, 0.151], ["N", 0.5549, 0.1282, 0.7594], ["O", 0.5617, 0.6508, 0.1767], ["O", 0.8422, 0.3292, 0.2575], ["O", 0.4953, 0.2883, 0.2312], ["O", 0.0145, 0.9707, 0.1771], ["O", 0.536, 0.0806, 0.4292], ["P", 0.6219, 0.0402, 0.6886], ["P", 0.5279, 0.8773, 0.8424], ["O", 0.0457, 0.2986, 0.1566], ["O", 0.1503, 0.1598, 0.613], ["O", 0.8177, 0.5798, 0.8182], ["O", 0.4491, 0.4806, 0.3464], ["O", 0.3062, 0.3418, 0.4711], ["Mg", 0.2115, 0.6013, 0.162], ["P", 0.2696, 0.082, 0.2652], ["O", 0.2006, 0.2438, 0.8162], ["Mg", 0.3856, 0.8583, 0.2877], ["Mg", 0.7503, 0.5825, 0.4891], ["O", 0.0096, 0.5303, 0.7451], ["P", 0.4717, 0.5408, 0.4523], ["O", 0.9428, 0.1638, 0.5675], ["Mg", 0.483, 0.1353, 0.2816], ["P", 0.8813, 0.5194, 0.73], ["O", 0.376, 0.6333, 0.4672], ["O", 0.4503, 0.9766, 0.8718], ["P", 0.7792, 0.8123, 0.3836], ["O", 0.2374, 0.0325, 0.7563], ["P", 0.2553, 0.8128, 0.0475], ["O", 0.9741, 0.6558, 0.9717], ["O", 0.9269, 0.43, 0.9488], ["O", 0.3402, 0.5754, 0.0668], ["P", 0.6679, 0.7561, 0.9844], ["O", 0.6775, 0.6321, 0.9863], ["P", 0.5042, 0.109, 0.8804], ["O", 0.5289, 0.9751, 0.6099], ["P", 0.7723, 0.9199, 0.8438], ["N", 0.6822, 0.2392, 0.1432], ["P", 0.785, 0.4503, 0.2514], ["P", 0.9446, 0.8763, 0.2079], ["O", 0.8087, 0.2568, 0.913], ["O", 0.4541, 0.462, 0.5565], ["O", 0.2226, 0.5696, 0.8897], ["N", 0.5529, 0.8037, 0.947], ["P", 0.7859, 0.2131, 0.2239], ["P", 0.5944, 0.3372, 0.1677], ["O", 0.4396, 0.5862, 0.8932], ["O", 0.2146, 0.0246, 0.365], ["O", 0.8653, 0.1464, 0.1502], ["O", 0.8559, 0.3856, 0.757], ["O", 0.8525, 0.9098, 0.7517], ["P", 0.1179, 0.2445, 0.905], ["P", 0.0442, 0.2327, 0.5424], ["O", 0.0974, 0.4989, 0.0991], ["N", 0.8904, 0.8588, 0.3185], ["O", 0.3627, 0.0906, 0.5515], ["P", 0.2492, 0.649, 0.4203], ["O", 0.0462, 0.348, 0.5893], ["O", 0.1479, 0.3457, 0.9825], ["Mg", 0.2504, 0.1838, 0.4668], ["P", 0.1401, 0.041, 0.6751], ["P", 0.6147, 0.7565, 0.2109], ["N", 0.6429, 0.9278, 0.784], ["O", 0.81, 0.7343, 0.4738], ["O", 0.235, 0.578, 0.3175], ["O", 0.6892, 0.8034, 0.1061], ["O", 0.656, 0.4173, 0.2562], ["O", 0.3891, 0.2945, 0.656], ["Mg", 0.071, 0.5253, 0.9194], ["P", 0.3462, 0.387, 0.5856], ["O", 0.0357, 0.0406, 0.7476], ["Mg", 0.8864, 0.052, 0.67], ["P", 0.0279, 0.7626, 0.0119], ["O", 0.5625, 0.4061, 0.0694], ["O", 0.0049, 0.2756, 0.8423], ["O", 0.5432, 0.8475, 0.2532], ["O", 0.3768, 0.0173, 0.2324], ["O", 0.2427, 0.3751, 0.176], ["N", 0.7258, 0.0691, 0.6214], ["O", 0.8096, 0.5089, 0.3569], ["O", 0.0929, 0.2222, 0.428], ["O", 0.1383, 0.9511, 0.5878], ["O", 0.7531, 0.1552, 0.3302], ["O", 0.7668, 0.8047, 0.913], ["Mg", 0.3319, 0.1795, 0.7479], ["Mg", 0.1115, 0.4986, 0.6111], ["Mg", 0.3455, 0.3616, 0.3034], ["P", 0.328, 0.6108, 0.9432], ["O", 0.8446, 0.5344, 0.6121], ["O", 0.7138, 0.7354, 0.2946], ["O", 0.3142, 0.7463, 0.9472], ["O", 0.811, 0.5062, 0.144], ["N", 0.1414, 0.7415, 0.0757], ["O", 0.1663, 0.6242, 0.5103], ["O", 0.4016, 0.1757, 0.8961], ["Mg", 0.8301, 0.5604, 0.986], ["Mg", 0.7055, 0.0666, 0.4551], ["O", 0.0242, 0.8617, 0.9373], ["O", 0.4063, 0.9151, 0.4537], ["Mg", 0.1294, 0.9897, 0.8977], ["P", 0.4559, 0.0178, 0.5087], ["P", 0.8924, 0.3365, 0.8715], ["P", 0.1325, 0.3777, 0.1176], ["O", 0.192, 0.1075, 0.173], ["O", 0.2358, 0.9271, 0.0032], ["O", 0.262, 0.4598, 0.6406], ["O", 0.791, 0.0105, 0.9269]]}, "structure_after_r2scan": {"lattice_angstrom": [[11.881, -0.527, -0.637], [-0.527, 12.146, -0.109], [-0.637, -0.109, 11.803]], "sites_fractional": [["O", 0.217, 0.7509, 0.4379], ["Mg", 0.0315, 0.1463, 0.2118], ["O", 0.338, 0.177, 0.3537], ["O", 0.0758, 0.122, 0.9581], ["Mg", 0.5078, 0.5706, 0.0404], ["O", 0.9748, 0.7673, 0.1567], ["Mg", 0.2654, 0.9008, 0.4625], ["O", 0.7635, 0.9449, 0.4261], ["O", 0.5717, 0.0566, 0.9571], ["Mg", 0.7303, 0.1474, 0.0304], ["O", 0.5851, 0.6003, 0.4959], ["O", 0.3513, 0.8365, 0.1078], ["N", 0.5556, 0.1257, 0.7425], ["O", 0.5585, 0.6774, 0.1722], ["O", 0.8315, 0.3578, 0.2724], ["O", 0.4827, 0.3014, 0.2335], ["O", 0.992, 0.9769, 0.1892], ["O", 0.5648, 0.0758, 0.4398], ["P", 0.6397, 0.0432, 0.6952], ["P", 0.5619, 0.9326, 0.8938], ["O", 0.0287, 0.2942, 0.1515], ["O", 0.1406, 0.1491, 0.556], ["O", 0.8136, 0.5597, 0.8048], ["O", 0.4408, 0.4775, 0.3668], ["O", 0.2879, 0.344, 0.4727], ["Mg", 0.2166, 0.6003, 0.1595], ["P", 0.2929, 0.084, 0.2607], ["O", 0.1562, 0.2433, 0.8034], ["Mg", 0.4167, 0.9051, 0.2472], ["Mg", 0.7495, 0.6026, 0.4893], ["O", 0.9953, 0.4935, 0.7416], ["P", 0.4665, 0.5495, 0.4712], ["O", 0.9272, 0.1367, 0.5352], ["Mg", 0.5282, 0.161, 0.3009], ["P", 0.8638, 0.4919, 0.7187], ["O", 0.3795, 0.6396, 0.4748], ["O", 0.4453, 0.9601, 0.8302], ["P", 0.8004, 0.8326, 0.4097], ["O", 0.2734, 0.0901, 0.7014], ["P", 0.2586, 0.8158, 0.012], ["O", 0.9628, 0.6438, 0.9864], ["O", 0.9039, 0.4114, 0.9446], ["O", 0.3362, 0.5864, 0.06], ["P", 0.6805, 0.7654, 0.9896], ["O", 0.6696, 0.6422, 0.9758], ["P", 0.4859, 0.0981, 0.8429], ["O", 0.5619, 0.9537, 0.6082], ["P", 0.7911, 0.9424, 0.8832], ["N", 0.6588, 0.2582, 0.1408], ["P", 0.7802, 0.4759, 0.2507], ["P", 0.9554, 0.868, 0.2306], ["O", 0.7654, 0.2398, 0.9053], ["O", 0.44, 0.4775, 0.5818], ["O", 0.2022, 0.5524, 0.8763], ["N", 0.5676, 0.8252, 0.9594], ["P", 0.7633, 0.2411, 0.2381], ["P", 0.5735, 0.3527, 0.1637], ["O", 0.422, 0.5818, 0.884], ["O", 0.2623, 0.9714, 0.3136], ["O", 0.8361, 0.1643, 0.1828], ["O", 0.8192, 0.3615, 0.7449], ["O", 0.8856, 0.9641, 0.8116], ["P", 0.0859, 0.2292, 0.899], ["P", 0.0285, 0.2071, 0.4951], ["O", 0.0949, 0.4898, 0.0918], ["N", 0.9115, 0.8368, 0.3407], ["O", 0.3826, 0.0289, 0.5286], ["P", 0.2404, 0.6317, 0.4372], ["O", 0.04, 0.3227, 0.5429], ["O", 0.125, 0.3326, 0.9785], ["Mg", 0.3172, 0.1722, 0.5178], ["P", 0.1604, 0.0446, 0.6418], ["P", 0.6283, 0.7815, 0.21], ["N", 0.6636, 0.9503, 0.8069], ["O", 0.8127, 0.7585, 0.5086], ["O", 0.2239, 0.5807, 0.3184], ["O", 0.7244, 0.8001, 0.1183], ["O", 0.6476, 0.4403, 0.252], ["O", 0.4017, 0.2785, 0.637], ["Mg", 0.0507, 0.5172, 0.9199], ["P", 0.3446, 0.3805, 0.5903], ["O", 0.0664, 0.031, 0.7213], ["Mg", 0.9085, 0.0754, 0.6885], ["P", 0.0274, 0.7519, 0.031], ["O", 0.5331, 0.4148, 0.0615], ["O", 0.9585, 0.2442, 0.8394], ["O", 0.5753, 0.8869, 0.2187], ["O", 0.4056, 0.065, 0.2083], ["O", 0.2377, 0.3694, 0.1762], ["N", 0.7462, 0.0903, 0.648], ["O", 0.8136, 0.5494, 0.3517], ["O", 0.0353, 0.1905, 0.3708], ["O", 0.1599, 0.9455, 0.5656], ["O", 0.7136, 0.1955, 0.3439], ["O", 0.7776, 0.8136, 0.9182], ["Mg", 0.3083, 0.2465, 0.7674], ["Mg", 0.1118, 0.4585, 0.6233], ["Mg", 0.3398, 0.3474, 0.3113], ["P", 0.314, 0.6072, 0.9301], ["O", 0.8239, 0.5075, 0.5968], ["O", 0.7051, 0.7601, 0.3219], ["O", 0.3043, 0.7387, 0.9187], ["O", 0.8024, 0.5142, 0.1355], ["N", 0.1572, 0.737, 0.0643], ["O", 0.1837, 0.5634, 0.5237], ["O", 0.4099, 0.1751, 0.8844], ["Mg", 0.8135, 0.5514, 0.9741], ["Mg", 0.7519, 0.0965, 0.4764], ["O", 0.9994, 0.8517, 0.9665], ["O", 0.4551, 0.8847, 0.419], ["Mg", 0.0777, 0.9722, 0.8899], ["P", 0.4909, 0.9863, 0.4939], ["P", 0.8563, 0.3158, 0.8651], ["P", 0.1213, 0.3704, 0.114], ["O", 0.1945, 0.122, 0.187], ["O", 0.2202, 0.9138, 0.9479], ["O", 0.2647, 0.4052, 0.6776], ["O", 0.7945, 0.0091, 0.9909]]}, "run_times": ["r²SCAN and HSE06 on the channel's crystal in our DFT code (8 atoms): 8 s on 16 vCPUs (Intel Xeon).", "melt, quench and vibrations of the glass with PET-MAD, 6 runs (118 atoms): 2,331 to 2,691 s each on 4 vCPUs (AMD EPYC).", "r²SCAN relaxation of the glass in our DFT code, 5 runs (118 atoms): 237 to 1,331 s each on 16 vCPUs (Intel Xeon).", "levels of the glass in our DFT code, once with HSE06 and twice with dielectric-dependent PBE0, 5 runs (118 atoms): 442 to 679 s each on 16 vCPUs (Intel Xeon).", "r²SCAN relaxation of the glass in our DFT code, with no result: 1,671 s on 16 vCPUs (Intel Xeon).", "melt and quench of the insulator on the channel with PET-MAD, 10 runs (292 atoms): 684 to 2,014 s each on 16 vCPUs (AMD EPYC, Intel Xeon).", "r²SCAN relaxation of the stack in our DFT code, 10 runs (388 atoms): 291 to 726 s each on 16 vCPUs (AMD EPYC, Intel Xeon)."]}